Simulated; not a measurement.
{"formula": "Ba4FeRh2O9", "space_group": "P321", "property": "band gap and magnetic moments under pressure", "method": {"name": "r²SCAN+U (U = 2.5 eV on Fe), from cells of slightly less and more volume with the shape and atoms relaxed, at 0 K", "program": "dft", "known_error": "In our tests of r²SCAN on nine mostly stiff crystals without moments, the gap's dE/d ln V was on average 1.0 eV from the measured one and its dE/dP 7 meV per GPa, though a soft crystal's error per GPa can be many times that, and those tests say nothing of a magnet's slopes."}, "notes": ["The remaining notes are on the crystal's structure and ground state.", "r²SCAN+U can choose the wrong magnetic order, or give one to a crystal that really has none."], "caution": "Some of these results are doubtful; see the notes after them.", "values": {"gap_slope_with_pressure_meV_per_GPa": 1.7, "gap_slope_with_log_volume_eV": -0.19, "least_direct_gap_slope_with_log_volume_eV": -0.17, "log_moment_slope_with_log_volume": 0.02, "hydrostatic_bulk_modulus_GPa": 111}, "structure": {"cell": {"a": 10.147, "c": 8.129}, "sites": [["Ba", "3e", 0.3622, 0, 0], ["Ba", "3f", 0.3299, 0, 0.5], ["Ba", "6g", 0.027, 0.6942, 0.7525], ["Fe", "1a", 0, 0, 0], ["Fe", "2d", "1/3", "2/3", 0.2406], ["Rh", "2c", 0, 0, 0.3388], ["Rh", "2d", "1/3", "2/3", 0.577], ["Rh", "2d", "1/3", "2/3", 0.9002], ["O", "3f", 0.8446, 0, 0.5], ["O", "6g", 0.0079, 0.1539, 0.1772], ["O", "6g", 0.1687, 0.516, 0.7383], ["O", "6g", 0.19, 0.6801, 0.0615], ["O", "6g", 0.1905, 0.6772, 0.4166]], "relaxed_in": "r²SCAN+U (U = 2.5 eV on Fe)", "starting_structure": "a guess, made by putting other elements into another crystal's structure, and relaxing or resizing it with learned potentials"}, "ground_state": {"method": "r²SCAN+U", "program": "dft", "energy_above_hull_meV_per_atom": 0, "band_gap_eV": 0.33, "magnetic_order": "ferrimagnetic", "kind_of_order_is_decided_in_this_method": false}, "notes_on_the_results": {"notes": ["With 1% less and more volume (steps of 0.01 in ln V), and the shape and atoms relaxed, in the same magnetic order, the pressure changes by +1.13 and −1.08 GPa, which is a bulk modulus of 111 GPa. Each 1% of volume changes a by 0.38% and c by 0.23%.", "The r²SCAN+U gap changes by +2 meV when squeezed and by −2 meV when stretched, so dE/d ln V is −0.19 eV and dE/dP is 1.7 meV per GPa.", "The gap stays direct, so the least direct gap has nearly the same slope.", "The integral of the spin density's size, which is 0.38 μB per atom, changes by −0.02% when squeezed and by +0.02% when stretched, so d ln m/d ln V is 0.02. The net moment doesn't change.", "A slope of under 1 eV in the volume is within the method's error, so even its sign is unsure.", "The remaining notes are on the crystal's structure and ground state.", "The magnetic order is undecided, since the lowest states are too close to rank with confidence.", "The crystal has moments on Rh, which has no U, and in our tests on such compounds the gap in r²SCAN+U was typically a third of HSE06's.", "The ground state leaves out spin–orbit coupling, which is strong on Rh, and can change or remove the moments, and with them the order and any gap."]}, "run_times": {"this_property": ["r²SCAN+U relaxation in a fixed cell, 5 runs (48 atoms, 80 k-points, spin-polarised): from 69 s (1 step) to 3.4 min (4 steps) on 16 vCPUs, summing to 12 min.", "r²SCAN+U single point with band energies, 3 runs (48 atoms, 80 k-points, bands at 30 k-points, spin-polarised): 92 s to 2.1 min each on 16 vCPUs, summing to 5.2 min.", "Together these used 4.5 vCPU-hours."]}}